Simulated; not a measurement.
{"fragment": "HCHO", "formula": "CH2O", "face": "η₂-CuAl(001)", "about": "Part of a network of reactions for the thermal atomic layer deposition of CuAl on itself. The slab was cut from the crystal at rev-vdW-DF2's lattice (a = 12.064, b = 4.085, c = 6.914 Å), and is 11.3 Å thick, with its lowest 70% of atoms held and Al and Cu outermost. That cell is monoclinic, with β = 124.9°. In rev-vdW-DF2 it had the lowest surface energy of 43 endings of 6 low-index faces that aren't polar, each in its smallest cell, at chemical potentials midway between those of the film's equilibria with its two neighbouring solids. In rev-vdW-DF2's tests of this slab with Cl, CO and an adatom, a finer k-mesh than the energies' moved an energy of adsorption by up to 0.02 eV (1.6%), a wider cell (where the site was the same) by 0.01 eV (1.1%), and more held layers by 0.05 eV (3.6%), where the percentages are of those energies' mean size. The film is taken to be this form of the crystal, though it may grow in another, or be amorphous.", "method": "Plane-wave PAW DFT. rev-vdW-DF2 made the structures and vibrations, from starts that learned potentials proposed, and r²SCAN+rVV10, optB88-vdW and RPBE are single points on those structures. optB88-vdW is close kin to rev-vdW-DF2, so their agreement shows little, and RPBE has no dispersion, so it binds large fragments too weakly. A star marks what is adsorbed. Each fragment is alone in its cell on a clean face, where a film that grows is crowded and rough. Energies are electronic, with no zero-point energy unless they say so. The slab is Al60Cu55, with its lowest 80 atoms held, in a cell of 1.23 nm² by 27.5 Å, with a dipole correction. Its k-mesh is 2×2 shifted for structures and 3×3 shifted for energies, which are extrapolated from a Gaussian smearing of 0.2 eV. Each energy had a search for lower electronic states. rev-vdW-DF2's also tested for a magnet, and the other methods have spin only where it found one. Free molecules and solids were relaxed in rev-vdW-DF2 too, in cells and meshes of their own, and each method has one cutoff for them and the slab. Atoms count as bonded within 1.22 times the sum of their covalent radii plus 0.1 Å, and hollows of different stacking aren't told apart. Wavenumbers are with the slab held still, so by the reduced mass the stretch of a bond to one of its atoms is too low, by up to about half where that atom is much the lighter.", "search": "The learned potential PET-MAD relaxed 40 starts, which were made by docking it at random sites. It then tried 16 changes to the lowest. Another learned potential relaxed 96 more starts. DFT relaxed 2 of the proposed structures.", "known_errors": ["Against 9 binding energies of H, O and small molecules on Ru, Rh and Ir, derived from measurements, the mean absolute error was 0.33 eV (29% of the mean size) in rev-vdW-DF2, 0.49 (43%) in r²SCAN+rVV10, 0.33 (29%) in optB88-vdW and 0.29 (25%) in RPBE. In rev-vdW-DF2, all of them were too strong. RPBE's error is mostly that of NH₃ and two alkanes, which it binds too weakly or not at all. In rev-vdW-DF2, 7 differences between them of over 0.2 eV (0.61 on average) were 25% off, and 100% had the right sign. So rev-vdW-DF2 missed our pass mark (0.2 eV and 25%, with differences under 50% off and 85% right in sign). Trends between faces are barely tested. No measured case had a halogen, a precursor or a large ligand, or was on Mo or a compound.", "A random 75 early fragments were searched again, about three times as hard and from another seed. In rev-vdW-DF2 that found a state over 0.1 eV lower (3% of a mean formation energy) in 6 of them, by at most 0.8 eV. The larger ones among them had had about 50 to 65 starts on PET-MAD, where later ones have 112."], "adsorption_energy_eV": {"reaction": "HCHO(g) → HCHO*", "rev-vdW-DF2": -2.18, "r²SCAN+rVV10": -2.23, "optB88-vdW": -2.32, "RPBE": -1.59, "range": "0.73 eV, 35% of their mean size (0.14 eV without RPBE)", "signs": "agree"}, "formation_energy_eV": {"reaction": "CH4(g) + H2O(g) → HCHO* + 2 H2(g)", "rev-vdW-DF2": 0.15, "r²SCAN+rVV10": 0.38, "optB88-vdW": -0.05, "RPBE": 0.77, "range": "0.82 eV, 243% of their mean size (0.43 eV without RPBE)", "signs": "differ"}, "desorption": {"about": "Whole, by detailed balance with an ideal gas, assuming that every collision sticks with no barrier, on 15 sites a nm². It may react sooner. The adsorbate's atoms vibrate harmonically on a rigid slab, with imaginary modes and those under 50 cm⁻¹ raised to that, which understates the entropy of what is loosely bound.", "°C": [200, 300, 400], "rev-vdW-DF2_zero_point_change_on_adsorbing_eV": 0.08, "free_energy_of_adsorption_at_10_Pa_eV": {"rev-vdW-DF2": [-0.9, -0.65, -0.4], "r²SCAN+rVV10": [-0.95, -0.7, -0.44], "optB88-vdW": [-1.04, -0.78, -0.53], "RPBE": [-0.31, -0.06, 0.19]}, "log10_rate_constant_per_s": {"rev-vdW-DF2": [-5.4, -1.6, 1.1], "r²SCAN+rVV10": [-6.0, -2.0, 0.8], "optB88-vdW": [-6.9, -2.7, 0.1], "RPBE": [0.8, 3.6, 5.5], "range": [7.7, 6.3, 5.4], "range_without_RPBE": [1.5, 1.1, 1.0]}}, "in_rev-vdW-DF2": {"bonded": "C to 1 Al; O to 1 Al", "bonds_to_the_slab_Å": {"C1–Al(s)": [2.06], "O4–Al(s)": [1.75]}, "own_bonds_Å": {"C1–H2": 1.11, "C1–H3": 1.1, "C1–O4": 1.42}, "bader_charge_e": -1.43, "bader_charges_e": {"C1": -0.09, "H2": -0.02, "H3": 0.0, "O4": -1.32}, "work_function_eV": {"clean": 4.09, "with_it": 4.41}, "largest_move_of_a_slab_atom_Å": 0.49, "wavenumbers_cm-1": "100 152 242 439 488 599 942 1157 1183 1393 2834 2920", "poses_and_their_eV_above_it_on_the_structures_mesh": [["C to 1 Al; O to 1 Al", 0.0], ["C to 1 Al; O to 2 Al", 0.02]], "structure_Å": "C1 0.00 0.00 1.97; H2 1.06 0.08 2.29; H3 -0.56 -0.46 2.81; O4 -0.54 1.28 1.71; Al(s) -0.08 -1.22 0.32; Al(s) -0.33 2.19 0.23"}, "run_times": ["a search for a fragment's poses with the learned potential PET-MAD (119 atoms): 282 s on 16 vCPUs (Intel Xeon).", "relaxations with a learned potential, and not DFT (119 atoms): 20 s on one shared H100.", "rev-vdW-DF2 relaxation of a slab, 3 runs (115 to 119 atoms): 65 to 152 s each on 16 vCPUs (AMD EPYC, Intel Xeon).", "rev-vdW-DF2 single point on a slab, with a search for lower electronic states, 4 runs (115 to 119 atoms): 61 to 784 s each on 16 vCPUs (AMD EPYC, Intel Xeon).", "r²SCAN+rVV10 single point on a slab, with a search for lower electronic states, 2 runs (115 to 119 atoms): 171 to 286 s each on 16 vCPUs (AMD EPYC).", "optB88-vdW single point on a slab, with a search for lower electronic states, 2 runs (115 to 119 atoms): 59 to 266 s each on 16 vCPUs (AMD EPYC, Intel Xeon).", "RPBE single point on a slab, with a search for lower electronic states, 2 runs (115 to 119 atoms): 43 to 135 s each on 16 vCPUs (AMD EPYC, Intel Xeon).", "rev-vdW-DF2 force constants of an adsorbate by finite differences in the DFT code (119 atoms): 563 s on 16 vCPUs (AMD EPYC)."]}